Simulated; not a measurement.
{"formula": "ZrPd2Au", "space_group": "I4/mmm", "property": "Bader charges", "method": {"name": "r²SCAN, with Bader's analysis of the density", "program": "our DFT code", "known_error": "In our tests on over 100 crystals, our DFT code's and VASP's mean charges of an element differed by 0.01 e in the median, and by about 0.3 e at most, in perchlorates, where our DFT code's match a calculation with all the electrons."}, "notes": ["A Bader charge is not an oxidation state: in a salt it's usually smaller, and in an alloy it also counts how the atoms share the space.", "Our own script averages the atoms' charges, and gives any maximum of the density on a bond between two like atoms of a non-metal or metalloid to those atoms.", "Electrons between the atoms, as in an electride, count as an atom's unless the density has a maximum there.", "The values leave out spin–orbit coupling."], "values": {"mean_charges_e": {"Zr": 1.81, "Pd": -0.52, "Au": -0.77}, "mean_basin_volumes_Å3": {"Zr": 12.7, "Pd": 17.3, "Au": 19.6}}, "structure": {"cell": {"a": 4.061, "c": 8.109}, "sites": [["Zr", "2a", 0, 0, 0], ["Pd", "4d", 0, 0.5, 0.25], ["Au", "2b", 0, 0, 0.5]], "relaxed_in": "r²SCAN", "starting_structure": "a calculated one from the Alexandria database"}, "ground_state": {"method": "r²SCAN", "program": "our DFT code", "energy_above_hull_meV_per_atom": 2, "magnetic_order": "none"}, "run_times": {"this_property": ["Our DFT code, r²SCAN single point with Bader charges (4 atoms, 3,200 k-points): 16 s on 4 vCPUs (AMD EPYC)."]}}